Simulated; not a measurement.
{"material": "amorphous Be₀.₈Ta₀.₂O₁.₃ on GaN", "family": "amorphous insulators on GaN and silicon carbide", "design": {"channel": "GaN", "host": "Be", "guest": "Ta", "share": 0.2, "nitrogen": 0}, "what": "one periodic stack of amorphous Be₀.₈Ta₀.₂O₁.₃ and GaN(0001), with two interfaces", "formula": "Be48Ga120Ta12H18N120O87", "method": "Quenched from the melt with the learned potential PET-MAD, and partly relaxed in r²SCAN with the channel's inner planes held. The barriers use this stack's line-up, HSE06 edges for the channel, and dielectric-dependent PBE0 edges for the vibrating glass. The channel is two mirrored halves, whose backs are capped with hydrogen and face each other across a gap.", "check_against_measurements": {"summary": "Barriers for holes were compared with 18 photoemission values from three groups, mostly of simple oxides on GaN. A change of insulator within one group's values was 0.63 eV off, against 1.03 eV for predicting no change, but among the metal oxides alone it was hardly better than predicting no change. Barriers for electrons failed the same check (1.6 eV off, no better than no change), and oxynitrides, the interface's own dipole and the other properties are unchecked.", "properties": {"barrier for holes": {"bar": "missed, with an error in a change of 0.63 eV, where 0.5 was allowed and predicting no change gives 1.03", "least_change_taken_as_resolved": "0.65 eV"}}, "failed": {"barrier for electrons": "an error in a change of 1.63 eV, against a bar of 0.50 and 1.60 for predicting no change"}}, "known_limit": "Against 12 measured cases on GaN and SiC, ten of this method's conduction edges were within about 0.8 eV, as often high as low. MgO's was about 3 eV too low, and that of an oxide of Al and Ti 1.5 eV too high. So a change in the barrier for electrons between insulators was no better than predicting none.", "caveats": ["By our own rule, a cell is partly crystallised if its cations' strongest Bragg peak is over half a perfect crystal's. Glassy ones have 0.15 to 0.4 of it, and some lie between.", "The hybrid's gaps of these glasses can miss those of real films by about 2 eV either way. Silica's is 9.9 eV against a measured 8.9 (Afanas'ev and Stesmans, 2000), and MgO's barriers on GaN are 2.3 eV for holes and 0.1 for electrons, against a measured 1.2 and 2.8 (Supardan and colleagues, 2019)."], "quench_ps": 14.1, "partly_crystallised": false, "strongest_bragg_peak_of_the_cations": 0.114, "barriers_ev": {"electrons": 2.21, "holes": 1.577}, "r2scan_gap_at_one_k_point_ev": 2.419, "largest_force_left_ev_angstrom": 0.049, "structure_from_learned_potential": {"lattice_angstrom": [[9.567, 5.524, 0.0], [-9.567, 5.524, 0.0], [0.0, 0.0, 45.034]], "sites_fractional": [["Ga", 0.9961, 0.4934, 0.6223], ["Ga", 0.1645, 0.8276, 0.6188], ["Ga", 0.999, 0.9873, 0.6231], ["Ga", 0.1579, 0.3317, 0.6286], ["Ga", 0.334, 0.6668, 0.6207], ["Ga", 0.3291, 0.1621, 0.623], ["Ga", 0.4907, 0.4961, 0.6244], ["Ga", 0.6671, 0.8404, 0.6262], ["Ga", 0.4967, 0.9952, 0.6217], ["Ga", 0.6641, 0.3319, 0.624], ["Ga", 0.8342, 0.6628, 0.625], ["Ga", 0.8324, 0.1627, 0.6195], ["N", 0.1636, 0.6592, 0.6079], ["N", 0.3322, 0.9986, 0.6069], ["N", 0.1619, 0.1663, 0.6117], ["N", 0.3242, 0.4932, 0.6094], ["N", 0.5026, 0.833, 0.6078], ["N", 0.4966, 0.3318, 0.6101], ["N", 0.6645, 0.6668, 0.6131], ["N", 0.8351, 0.9947, 0.6087], ["N", 0.6625, 0.1645, 0.6091], ["N", 0.8294, 0.4966, 0.6086], ["N", 0.9953, 0.8236, 0.6069], ["N", 0.0005, 0.3303, 0.6081], ["Ga", 0.1661, 0.665, 0.5647], ["Ga", 0.3337, 0.0005, 0.5645], ["Ga", 0.1657, 0.1676, 0.5668], ["Ga", 0.3311, 0.4977, 0.566], ["Ga", 0.5012, 0.8336, 0.565], ["Ga", 0.4998, 0.3332, 0.566], ["Ga", 0.6668, 0.6672, 0.5671], ["Ga", 0.8334, 0.9982, 0.5654], ["Ga", 0.6657, 0.1669, 0.5653], ["Ga", 0.8329, 0.5, 0.5656], ["Ga", 0.9987, 0.8319, 0.5645], ["Ga", 0.0018, 0.3337, 0.5653], ["N", 0.0, 0.5, 0.5511], ["N", 0.1667, 0.8333, 0.5511], ["N", 0.0, 0.0, 0.5511], ["N", 0.1667, 0.3333, 0.5511], ["N", 0.3333, 0.6667, 0.5511], ["N", 0.3333, 0.1667, 0.5511], ["N", 0.5, 0.5, 0.5511], ["N", 0.6667, 0.8333, 0.5511], ["N", 0.5, 0.0, 0.5511], ["N", 0.6667, 0.3333, 0.5511], ["N", 0.8333, 0.6667, 0.5511], ["N", 0.8333, 0.1667, 0.5511], ["Ga", 0.0, 0.5, 0.5077], ["Ga", 0.1667, 0.8333, 0.5077], ["Ga", 0.0, 0.0, 0.5077], ["Ga", 0.1667, 0.3333, 0.5077], ["Ga", 0.3333, 0.6667, 0.5077], ["Ga", 0.3333, 0.1667, 0.5077], ["Ga", 0.5, 0.5, 0.5077], ["Ga", 0.6667, 0.8333, 0.5077], ["Ga", 0.5, 0.0, 0.5077], ["Ga", 0.6667, 0.3333, 0.5077], ["Ga", 0.8333, 0.6667, 0.5077], ["Ga", 0.8333, 0.1667, 0.5077], ["N", 0.1667, 0.6667, 0.4935], ["N", 0.3333, 1.0, 0.4935], ["N", 0.1667, 0.1667, 0.4935], ["N", 0.3333, 0.5, 0.4935], ["N", 0.5, 0.8333, 0.4935], ["N", 0.5, 0.3333, 0.4935], ["N", 0.6667, 0.6667, 0.4935], ["N", 0.8333, 1.0, 0.4935], ["N", 0.6667, 0.1667, 0.4935], ["N", 0.8333, 0.5, 0.4935], ["N", 0.0, 0.8333, 0.4935], ["N", 1.0, 0.3333, 0.4935], ["Ga", 0.1667, 0.6667, 0.45], ["Ga", 0.3333, 1.0, 0.45], ["Ga", 0.1667, 0.1667, 0.45], ["Ga", 0.3333, 0.5, 0.45], ["Ga", 0.5, 0.8333, 0.45], ["Ga", 0.5, 0.3333, 0.45], ["Ga", 0.6667, 0.6667, 0.45], ["Ga", 0.8333, 1.0, 0.45], ["Ga", 0.6667, 0.1667, 0.45], ["Ga", 0.8333, 0.5, 0.45], ["Ga", 0.0, 0.8333, 0.45], ["Ga", 1.0, 0.3333, 0.45], ["N", 0.0, 0.5, 0.4358], ["N", 0.1667, 0.8333, 0.4358], ["N", 0.0, 0.0, 0.4358], ["N", 0.1667, 0.3333, 0.4358], ["N", 0.3333, 0.6667, 0.4358], ["N", 0.3333, 0.1667, 0.4358], ["N", 0.5, 0.5, 0.4358], ["N", 0.6667, 0.8333, 0.4358], ["N", 0.5, 0.0, 0.4358], ["N", 0.6667, 0.3333, 0.4358], ["N", 0.8333, 0.6667, 0.4358], ["N", 0.8333, 0.1667, 0.4358], ["Ga", 0.0, 0.5, 0.3923], ["Ga", 0.1667, 0.8333, 0.3923], ["Ga", 0.0, 0.0, 0.3923], ["Ga", 0.1667, 0.3333, 0.3923], ["Ga", 0.3333, 0.6667, 0.3923], ["Ga", 0.3333, 0.1667, 0.3923], ["Ga", 0.5, 0.5, 0.3923], ["Ga", 0.6667, 0.8333, 0.3923], ["Ga", 0.5, 0.0, 0.3923], ["Ga", 0.6667, 0.3333, 0.3923], ["Ga", 0.8333, 0.6667, 0.3923], ["Ga", 0.8333, 0.1667, 0.3923], ["N", 0.1667, 0.6667, 0.3781], ["N", 0.3333, 1.0, 0.3781], ["N", 0.1667, 0.1667, 0.3781], ["N", 0.3333, 0.5, 0.3781], ["N", 0.5, 0.8333, 0.3781], ["N", 0.5, 0.3333, 0.3781], ["N", 0.6667, 0.6667, 0.3781], ["N", 0.8333, 1.0, 0.3781], ["N", 0.6667, 0.1667, 0.3781], ["N", 0.8333, 0.5, 0.3781], ["N", 0.0, 0.8333, 0.3781], ["N", 1.0, 0.3333, 0.3781], ["H", 0.3333, 1.0, 0.3555], ["H", 0.1667, 0.1667, 0.3555], ["H", 0.3333, 0.5, 0.3555], ["H", 0.5, 0.8333, 0.3555], ["H", 0.6667, 0.6667, 0.3555], ["H", 0.6667, 0.1667, 0.3555], ["H", 0.8333, 0.5, 0.3555], ["H", 0.0, 0.8333, 0.3555], ["H", 1.0, 0.3333, 0.3555], ["Ga", 0.0047, 0.5103, 0.9977], ["Ga", 0.1728, 0.8382, 0.0003], ["Ga", 0.0014, 0.0025, 0.0013], ["Ga", 0.1721, 0.3324, 0.9993], ["Ga", 0.3354, 0.665, 0.0], ["Ga", 0.3342, 0.1675, 0.0004], ["Ga", 0.5072, 0.5018, 0.9995], ["Ga", 0.6688, 0.8336, 0.0008], ["Ga", 0.502, 0.0089, 0.9984], ["Ga", 0.6715, 0.3354, 0.0002], ["Ga", 0.8353, 0.6661, 0.0018], ["Ga", 0.8305, 0.1667, 0.0006], ["N", 0.1733, 0.6714, 0.0145], ["N", 0.336, 0.0028, 0.015], ["N", 0.1672, 0.1672, 0.0149], ["N", 0.3383, 0.499, 0.0143], ["N", 0.5019, 0.8381, 0.0121], ["N", 0.5029, 0.3338, 0.0137], ["N", 0.6698, 0.6694, 0.0153], ["N", 0.8334, 0.0017, 0.0148], ["N", 0.6686, 0.169, 0.015], ["N", 0.8367, 0.5004, 0.0151], ["N", 0.0027, 0.8361, 0.0141], ["N", 0.0028, 0.3368, 0.011], ["Ga", 0.1674, 0.6672, 0.0575], ["Ga", 0.3339, 0.0003, 0.0577], ["Ga", 0.1671, 0.1671, 0.0579], ["Ga", 0.3343, 0.4998, 0.0574], ["Ga", 0.4999, 0.8344, 0.0568], ["Ga", 0.5005, 0.3335, 0.0573], ["Ga", 0.6668, 0.6668, 0.0581], ["Ga", 0.8332, 0.0002, 0.058], ["Ga", 0.6664, 0.1668, 0.0578], ["Ga", 0.834, 0.4995, 0.0578], ["Ga", 0.0007, 0.8337, 0.0577], ["Ga", 0.0007, 0.3346, 0.0564], ["N", 0.0, 0.5, 0.0719], ["N", 0.1667, 0.8333, 0.0719], ["N", 0.0, 0.0, 0.0719], ["N", 0.1667, 0.3333, 0.0719], ["N", 0.3333, 0.6667, 0.0719], ["N", 0.3333, 0.1667, 0.0719], ["N", 0.5, 0.5, 0.0719], ["N", 0.6667, 0.8333, 0.0719], ["N", 0.5, 0.0, 0.0719], ["N", 0.6667, 0.3333, 0.0719], ["N", 0.8333, 0.6667, 0.0719], ["N", 0.8333, 0.1667, 0.0719], ["Ga", 0.0, 0.5, 0.1153], ["Ga", 0.1667, 0.8333, 0.1153], ["Ga", 0.0, 0.0, 0.1153], ["Ga", 0.1667, 0.3333, 0.1153], ["Ga", 0.3333, 0.6667, 0.1153], ["Ga", 0.3333, 0.1667, 0.1153], ["Ga", 0.5, 0.5, 0.1153], ["Ga", 0.6667, 0.8333, 0.1153], ["Ga", 0.5, 0.0, 0.1153], ["Ga", 0.6667, 0.3333, 0.1153], ["Ga", 0.8333, 0.6667, 0.1153], ["Ga", 0.8333, 0.1667, 0.1153], ["N", 0.1667, 0.6667, 0.1296], ["N", 0.3333, 1.0, 0.1296], ["N", 0.1667, 0.1667, 0.1296], ["N", 0.3333, 0.5, 0.1296], ["N", 0.5, 0.8333, 0.1296], ["N", 0.5, 0.3333, 0.1296], ["N", 0.6667, 0.6667, 0.1296], ["N", 0.8333, 1.0, 0.1296], ["N", 0.6667, 0.1667, 0.1296], ["N", 0.8333, 0.5, 0.1296], ["N", 0.0, 0.8333, 0.1296], ["N", 1.0, 0.3333, 0.1296], ["Ga", 0.1667, 0.6667, 0.173], ["Ga", 0.3333, 1.0, 0.173], ["Ga", 0.1667, 0.1667, 0.173], ["Ga", 0.3333, 0.5, 0.173], ["Ga", 0.5, 0.8333, 0.173], ["Ga", 0.5, 0.3333, 0.173], ["Ga", 0.6667, 0.6667, 0.173], ["Ga", 0.8333, 1.0, 0.173], ["Ga", 0.6667, 0.1667, 0.173], ["Ga", 0.8333, 0.5, 0.173], ["Ga", 0.0, 0.8333, 0.173], ["Ga", 1.0, 0.3333, 0.173], ["N", 0.0, 0.5, 0.1872], ["N", 0.1667, 0.8333, 0.1872], ["N", 0.0, 0.0, 0.1872], ["N", 0.1667, 0.3333, 0.1872], ["N", 0.3333, 0.6667, 0.1872], ["N", 0.3333, 0.1667, 0.1872], ["N", 0.5, 0.5, 0.1872], ["N", 0.6667, 0.8333, 0.1872], ["N", 0.5, 0.0, 0.1872], ["N", 0.6667, 0.3333, 0.1872], ["N", 0.8333, 0.6667, 0.1872], ["N", 0.8333, 0.1667, 0.1872], ["Ga", 0.0, 0.5, 0.2307], ["Ga", 0.1667, 0.8333, 0.2307], ["Ga", 0.0, 0.0, 0.2307], ["Ga", 0.1667, 0.3333, 0.2307], ["Ga", 0.3333, 0.6667, 0.2307], ["Ga", 0.3333, 0.1667, 0.2307], ["Ga", 0.5, 0.5, 0.2307], ["Ga", 0.6667, 0.8333, 0.2307], ["Ga", 0.5, 0.0, 0.2307], ["Ga", 0.6667, 0.3333, 0.2307], ["Ga", 0.8333, 0.6667, 0.2307], ["Ga", 0.8333, 0.1667, 0.2307], ["N", 0.1667, 0.6667, 0.2449], ["N", 0.3333, 1.0, 0.2449], ["N", 0.1667, 0.1667, 0.2449], ["N", 0.3333, 0.5, 0.2449], ["N", 0.5, 0.8333, 0.2449], ["N", 0.5, 0.3333, 0.2449], ["N", 0.6667, 0.6667, 0.2449], ["N", 0.8333, 1.0, 0.2449], ["N", 0.6667, 0.1667, 0.2449], ["N", 0.8333, 0.5, 0.2449], ["N", 0.0, 0.8333, 0.2449], ["N", 1.0, 0.3333, 0.2449], ["H", 0.3333, 1.0, 0.2675], ["H", 0.1667, 0.1667, 0.2675], ["H", 0.3333, 0.5, 0.2675], ["H", 0.5, 0.8333, 0.2675], ["H", 0.6667, 0.6667, 0.2675], ["H", 0.6667, 0.1667, 0.2675], ["H", 0.8333, 0.5, 0.2675], ["H", 0.0, 0.8333, 0.2675], ["H", 1.0, 0.3333, 0.2675], ["O", 0.5746, 0.35, 0.9081], ["O", 0.0295, 0.4626, 0.8787], ["Be", 0.0717, 0.1874, 0.8964], ["Be", 0.7999, 0.3471, 0.7277], ["Be", 0.4884, 0.4403, 0.6916], ["O", 0.1499, 0.0964, 0.7063], ["O", 0.3357, 0.2411, 0.7597], ["Be", 0.0277, 0.0258, 0.6863], ["O", 0.6892, 0.8278, 0.9589], ["Be", 0.3873, 0.2673, 0.7934], ["O", 0.4034, 0.6931, 0.8104], ["O", 0.9041, 0.4326, 0.8182], ["O", 0.6787, 0.9037, 0.6657], ["Be", 0.6884, 0.926, 0.8732], ["O", 0.045, 0.0393, 0.8421], ["Ta", 0.8333, 0.0105, 0.9384], ["O", 0.1224, 0.5811, 0.7297], ["O", 0.676, 0.1829, 0.9082], ["Be", 0.243, 0.3265, 0.7612], ["O", 0.6812, 0.1534, 0.808], ["Be", 0.2563, 0.0943, 0.8919], ["O", 0.334, 0.6215, 0.9605], ["Be", 0.4718, 0.8765, 0.7373], ["O", 0.8433, 0.1737, 0.6596], ["Be", 0.3395, 0.6793, 0.9291], ["Be", 0.3065, 0.7328, 0.7806], ["O", 0.926, 0.1883, 0.8211], ["O", 0.2725, 0.5268, 0.9126], ["O", 0.5621, 0.5291, 0.9598], ["O", 0.3619, 0.0505, 0.9105], ["O", 0.179, 0.8333, 0.6595], ["O", 0.4961, 0.0256, 0.7598], ["Ta", 0.7212, 0.348, 0.806], ["O", 0.6348, 0.9436, 0.7273], ["O", 0.8429, 0.6529, 0.9612], ["O", 0.9763, 0.6706, 0.7619], ["O", 0.8032, 0.3834, 0.7633], ["Be", 0.9545, 0.3179, 0.6761], ["O", 0.5934, 0.8004, 0.8532], ["Be", 0.5872, 0.3061, 0.6928], ["Be", 0.8443, 0.4807, 0.6737], ["Ta", 0.535, 0.2011, 0.8795], ["O", 0.5008, 0.0663, 0.9598], ["Be", 0.8387, 0.5381, 0.7681], ["O", 0.351, 0.8134, 0.7108], ["Ta", 0.2043, 0.4878, 0.8719], ["Be", 0.4352, 0.6797, 0.8466], ["Ta", 0.0987, 0.2084, 0.825], ["O", 0.9853, 0.0334, 0.9605], ["Be", 0.5685, 0.7832, 0.8059], ["O", 0.2034, 0.3268, 0.9581], ["O", 0.9975, 0.9257, 0.6617], ["Ta", 0.3176, 0.8611, 0.8859], ["Be", 0.9757, 0.7833, 0.7365], ["Be", 0.2841, 0.6445, 0.7243], ["O", 0.6603, 0.7121, 0.8105], ["O", 0.9537, 0.8208, 0.9141], ["O", 0.6837, 0.6471, 0.9148], ["O", 0.14, 0.2905, 0.7332], ["O", 0.629, 0.2589, 0.7216], ["Be", 0.3623, 0.0554, 0.9456], ["O", 0.3171, 0.5308, 0.7087], ["O", 0.6808, 0.3635, 0.665], ["Ta", 0.463, 0.1743, 0.7452], ["O", 0.1657, 0.142, 0.9115], ["O", 0.8596, 0.5065, 0.7093], ["Be", 0.6506, 0.1775, 0.9445], ["O", 0.8252, 0.7815, 0.8611], ["O", 0.3185, 0.2909, 0.8208], ["Be", 0.0583, 0.487, 0.8121], ["O", 0.1169, 0.3353, 0.6712], ["Ta", 0.0432, 0.0867, 0.745], ["Be", 0.185, 0.3785, 0.7045], ["Be", 0.6357, 0.6783, 0.9447], ["O", 0.9917, 0.6658, 0.8581], ["Be", 0.6598, 0.6186, 0.7866], ["Be", 0.316, 0.9743, 0.6648], ["Be", 0.9869, 0.5763, 0.8848], ["O", 0.1785, 0.8691, 0.9592], ["O", 0.3929, 0.5128, 0.857], ["O", 0.1593, 0.5922, 0.7885], ["Be", 0.436, 0.6005, 0.7589], ["O", 0.5885, 0.6289, 0.7571], ["O", 0.0763, 0.7786, 0.7099], ["Be", 0.036, 0.8022, 0.6747], ["Ta", 0.0251, 0.7243, 0.9371], ["Be", 0.5891, 0.0334, 0.7867], ["Be", 0.3711, 0.3562, 0.8524], ["Be", 0.8093, 0.7805, 0.8977], ["Be", 0.264, 0.4728, 0.945], ["O", 0.4305, 0.4769, 0.6638], ["Be", 0.778, 0.1312, 0.831], ["O", 0.8778, 0.6511, 0.6658], ["O", 0.4403, 0.2888, 0.7031], ["O", 0.9628, 0.4558, 0.6623], ["O", 0.2288, 0.8145, 0.7629], ["O", 0.0333, 0.577, 0.96], ["Be", 0.6726, 0.6466, 0.7293], ["O", 0.0631, 0.9287, 0.7552], ["Ta", 0.7621, 0.0503, 0.6943], ["O", 0.1159, 0.1908, 0.7824], ["O", 0.3199, 0.1134, 0.6623], ["O", 0.3093, 0.1526, 0.9599], ["O", 0.3641, 0.6853, 0.6613], ["Be", 0.3688, 0.5653, 0.6769], ["O", 0.6944, 0.3388, 0.9591], ["O", 0.6418, 0.3123, 0.8473], ["Be", 0.2753, 0.5364, 0.8006], ["O", 0.1608, 0.4394, 0.8259], ["O", 0.3778, 0.2285, 0.8711], ["Be", 0.3899, 0.8192, 0.6774], ["O", 0.6307, 0.5471, 0.7025], ["O", 0.1367, 0.7137, 0.9053], ["O", 0.5196, 0.25, 0.7877], ["O", 0.0755, 0.844, 0.8104], ["Ta", 0.702, 0.4912, 0.932], ["O", 0.8678, 0.5422, 0.911], ["O", 0.4623, 0.0109, 0.8634], ["O", 0.7552, 0.9023, 0.9028], ["O", 0.143, 0.2862, 0.8691], ["Be", 0.2094, 0.1925, 0.9439], ["O", 0.396, 0.7187, 0.7535], ["Be", 0.0999, 0.8327, 0.7772], ["Be", 0.7102, 0.9449, 0.7582], ["O", 0.7277, 0.526, 0.7917], ["O", 0.3065, 0.6969, 0.8633], ["Be", 0.795, 0.6173, 0.6992], ["O", 0.4525, 0.9655, 0.6623], ["O", 0.188, 0.9398, 0.8724], ["O", 0.6236, 0.9154, 0.7867], ["O", 0.8651, 0.0157, 0.759], ["Ta", 0.0207, 0.8394, 0.8487], ["Be", 0.0218, 0.613, 0.7135], ["Be", 0.242, 0.8617, 0.7257], ["O", 0.7462, 0.0797, 0.8635], ["O", 0.3223, 0.4724, 0.7753], ["O", 0.927, 0.166, 0.9093], ["O", 0.3302, 0.0329, 0.7197], ["Be", 0.6969, 0.7496, 0.8427], ["O", 0.7689, 0.1187, 0.9594], ["O", 0.852, 0.2509, 0.7088], ["Be", 0.1066, 0.6415, 0.7603], ["Be", 0.3, 0.1411, 0.696], ["Be", 0.7954, 0.1674, 0.8923], ["O", 0.4096, 0.8257, 0.9162], ["O", 0.8297, 0.7333, 0.7241], ["O", 0.9127, 0.0325, 0.7048]]}, "structure_after_r2scan": {"lattice_angstrom": [[9.567, 5.524, 0.0], [-9.567, 5.524, 0.0], [0.0, 0.0, 45.034]], "sites_fractional": [["Ga", 0.9965, 0.494, 0.6219], ["Ga", 0.1656, 0.8292, 0.6191], ["Ga", 0.9985, 0.988, 0.6232], ["Ga", 0.1582, 0.3326, 0.6284], ["Ga", 0.3338, 0.6678, 0.6207], ["Ga", 0.3292, 0.163, 0.623], ["Ga", 0.4923, 0.498, 0.6243], ["Ga", 0.6674, 0.8413, 0.626], ["Ga", 0.4968, 0.9964, 0.6219], ["Ga", 0.6641, 0.3333, 0.6249], ["Ga", 0.8352, 0.6636, 0.6248], ["Ga", 0.8331, 0.1636, 0.6195], ["N", 0.1639, 0.6606, 0.6079], ["N", 0.3327, 0.9998, 0.6068], ["N", 0.1618, 0.1668, 0.6116], ["N", 0.3252, 0.4945, 0.6094], ["N", 0.5026, 0.8339, 0.6079], ["N", 0.4969, 0.333, 0.6103], ["N", 0.6657, 0.6681, 0.6129], ["N", 0.8353, 0.9955, 0.6086], ["N", 0.6633, 0.166, 0.6095], ["N", 0.8296, 0.4971, 0.6086], ["N", 0.9965, 0.8249, 0.607], ["N", 0.0011, 0.3311, 0.6079], ["Ga", 0.166, 0.6653, 0.5648], ["Ga", 0.3338, 0.0006, 0.5645], ["Ga", 0.1656, 0.1678, 0.5668], ["Ga", 0.3311, 0.4979, 0.566], ["Ga", 0.5012, 0.8339, 0.5651], ["Ga", 0.4999, 0.3334, 0.5662], ["Ga", 0.667, 0.6675, 0.5671], ["Ga", 0.8334, 0.9983, 0.5654], ["Ga", 0.6656, 0.1672, 0.5656], ["Ga", 0.8327, 0.4999, 0.5657], ["Ga", 0.9988, 0.832, 0.5646], ["Ga", 0.002, 0.3338, 0.5652], ["N", 0.0, 0.5, 0.5511], ["N", 0.1667, 0.8333, 0.5511], ["N", 0.0, 0.0, 0.5511], ["N", 0.1667, 0.3333, 0.5511], ["N", 0.3333, 0.6667, 0.5511], ["N", 0.3333, 0.1667, 0.5511], ["N", 0.5, 0.5, 0.5511], ["N", 0.6667, 0.8333, 0.5511], ["N", 0.5, 0.0, 0.5511], ["N", 0.6667, 0.3333, 0.5511], ["N", 0.8333, 0.6667, 0.5511], ["N", 0.8333, 0.1667, 0.5511], ["Ga", 0.0, 0.5, 0.5077], ["Ga", 0.1667, 0.8333, 0.5077], ["Ga", 0.0, 0.0, 0.5077], ["Ga", 0.1667, 0.3333, 0.5077], ["Ga", 0.3333, 0.6667, 0.5077], ["Ga", 0.3333, 0.1667, 0.5077], ["Ga", 0.5, 0.5, 0.5077], ["Ga", 0.6667, 0.8333, 0.5077], ["Ga", 0.5, 0.0, 0.5077], ["Ga", 0.6667, 0.3333, 0.5077], ["Ga", 0.8333, 0.6667, 0.5077], ["Ga", 0.8333, 0.1667, 0.5077], ["N", 0.1667, 0.6667, 0.4935], ["N", 0.3333, 1.0, 0.4935], ["N", 0.1667, 0.1667, 0.4935], ["N", 0.3333, 0.5, 0.4935], ["N", 0.5, 0.8333, 0.4935], ["N", 0.5, 0.3333, 0.4935], ["N", 0.6667, 0.6667, 0.4935], ["N", 0.8333, 1.0, 0.4935], ["N", 0.6667, 0.1667, 0.4935], ["N", 0.8333, 0.5, 0.4935], ["N", 0.0, 0.8333, 0.4935], ["N", 1.0, 0.3333, 0.4935], ["Ga", 0.1667, 0.6667, 0.45], ["Ga", 0.3333, 1.0, 0.45], ["Ga", 0.1667, 0.1667, 0.45], ["Ga", 0.3333, 0.5, 0.45], ["Ga", 0.5, 0.8333, 0.45], ["Ga", 0.5, 0.3333, 0.45], ["Ga", 0.6667, 0.6667, 0.45], ["Ga", 0.8333, 1.0, 0.45], ["Ga", 0.6667, 0.1667, 0.45], ["Ga", 0.8333, 0.5, 0.45], ["Ga", 0.0, 0.8333, 0.45], ["Ga", 1.0, 0.3333, 0.45], ["N", 0.0, 0.5, 0.4358], ["N", 0.1667, 0.8333, 0.4358], ["N", 0.0, 0.0, 0.4358], ["N", 0.1667, 0.3333, 0.4358], ["N", 0.3333, 0.6667, 0.4358], ["N", 0.3333, 0.1667, 0.4358], ["N", 0.5, 0.5, 0.4358], ["N", 0.6667, 0.8333, 0.4358], ["N", 0.5, 0.0, 0.4358], ["N", 0.6667, 0.3333, 0.4358], ["N", 0.8333, 0.6667, 0.4358], ["N", 0.8333, 0.1667, 0.4358], ["Ga", 0.0, 0.5, 0.3923], ["Ga", 0.1667, 0.8333, 0.3923], ["Ga", 0.0, 0.0, 0.3923], ["Ga", 0.1667, 0.3333, 0.3923], ["Ga", 0.3333, 0.6667, 0.3923], ["Ga", 0.3333, 0.1667, 0.3923], ["Ga", 0.5, 0.5, 0.3923], ["Ga", 0.6667, 0.8333, 0.3923], ["Ga", 0.5, 0.0, 0.3923], ["Ga", 0.6667, 0.3333, 0.3923], ["Ga", 0.8333, 0.6667, 0.3923], ["Ga", 0.8333, 0.1667, 0.3923], ["N", 0.1667, 0.6667, 0.3781], ["N", 0.3333, 1.0, 0.3781], ["N", 0.1667, 0.1667, 0.3781], ["N", 0.3333, 0.5, 0.3781], ["N", 0.5, 0.8333, 0.3781], ["N", 0.5, 0.3333, 0.3781], ["N", 0.6667, 0.6667, 0.3781], ["N", 0.8333, 1.0, 0.3781], ["N", 0.6667, 0.1667, 0.3781], ["N", 0.8333, 0.5, 0.3781], ["N", 0.0, 0.8333, 0.3781], ["N", 1.0, 0.3333, 0.3781], ["H", 0.3333, 1.0, 0.3555], ["H", 0.1667, 0.1667, 0.3555], ["H", 0.3333, 0.5, 0.3555], ["H", 0.5, 0.8333, 0.3555], ["H", 0.6667, 0.6667, 0.3555], ["H", 0.6667, 0.1667, 0.3555], ["H", 0.8333, 0.5, 0.3555], ["H", 0.0, 0.8333, 0.3555], ["H", 1.0, 0.3333, 0.3555], ["Ga", 0.0041, 0.5109, 0.9975], ["Ga", 0.1707, 0.838, 0.0007], ["Ga", 0.0002, 0.0021, 0.0012], ["Ga", 0.1725, 0.3333, 0.9991], ["Ga", 0.3348, 0.6656, 0.0002], ["Ga", 0.3345, 0.1683, 0.0002], ["Ga", 0.507, 0.5024, 0.9993], ["Ga", 0.6681, 0.8337, 0.0006], ["Ga", 0.5021, 0.0099, 0.9983], ["Ga", 0.6717, 0.3363, 0.0001], ["Ga", 0.8347, 0.6664, 0.0017], ["Ga", 0.8303, 0.167, 0.0005], ["N", 0.1725, 0.6716, 0.0145], ["N", 0.3358, 0.0034, 0.0147], ["N", 0.1671, 0.1672, 0.0146], ["N", 0.3383, 0.4996, 0.0142], ["N", 0.5016, 0.8389, 0.0121], ["N", 0.5031, 0.3347, 0.0136], ["N", 0.6694, 0.6698, 0.0151], ["N", 0.8329, 0.0021, 0.0147], ["N", 0.6687, 0.1699, 0.0149], ["N", 0.8364, 0.501, 0.0151], ["N", 0.0012, 0.8362, 0.0144], ["N", 0.003, 0.3373, 0.0109], ["Ga", 0.1672, 0.6672, 0.0575], ["Ga", 0.3339, 0.0004, 0.0576], ["Ga", 0.167, 0.167, 0.0577], ["Ga", 0.3343, 0.4998, 0.0574], ["Ga", 0.4999, 0.8346, 0.0567], ["Ga", 0.5007, 0.3337, 0.0572], ["Ga", 0.6668, 0.6668, 0.058], ["Ga", 0.8331, 0.0002, 0.0579], ["Ga", 0.6665, 0.167, 0.0578], ["Ga", 0.8339, 0.4997, 0.0577], ["Ga", 0.0002, 0.8337, 0.0578], ["Ga", 0.0007, 0.3346, 0.0563], ["N", 0.0, 0.5, 0.0719], ["N", 0.1667, 0.8333, 0.0719], ["N", 0.0, 0.0, 0.0719], ["N", 0.1667, 0.3333, 0.0719], ["N", 0.3333, 0.6667, 0.0719], ["N", 0.3333, 0.1667, 0.0719], ["N", 0.5, 0.5, 0.0719], ["N", 0.6667, 0.8333, 0.0719], ["N", 0.5, 0.0, 0.0719], ["N", 0.6667, 0.3333, 0.0719], ["N", 0.8333, 0.6667, 0.0719], ["N", 0.8333, 0.1667, 0.0719], ["Ga", 0.0, 0.5, 0.1153], ["Ga", 0.1667, 0.8333, 0.1153], ["Ga", 0.0, 0.0, 0.1153], ["Ga", 0.1667, 0.3333, 0.1153], ["Ga", 0.3333, 0.6667, 0.1153], ["Ga", 0.3333, 0.1667, 0.1153], ["Ga", 0.5, 0.5, 0.1153], ["Ga", 0.6667, 0.8333, 0.1153], ["Ga", 0.5, 0.0, 0.1153], ["Ga", 0.6667, 0.3333, 0.1153], ["Ga", 0.8333, 0.6667, 0.1153], ["Ga", 0.8333, 0.1667, 0.1153], ["N", 0.1667, 0.6667, 0.1296], ["N", 0.3333, 1.0, 0.1296], ["N", 0.1667, 0.1667, 0.1296], ["N", 0.3333, 0.5, 0.1296], ["N", 0.5, 0.8333, 0.1296], ["N", 0.5, 0.3333, 0.1296], ["N", 0.6667, 0.6667, 0.1296], ["N", 0.8333, 1.0, 0.1296], ["N", 0.6667, 0.1667, 0.1296], ["N", 0.8333, 0.5, 0.1296], ["N", 0.0, 0.8333, 0.1296], ["N", 1.0, 0.3333, 0.1296], ["Ga", 0.1667, 0.6667, 0.173], ["Ga", 0.3333, 1.0, 0.173], ["Ga", 0.1667, 0.1667, 0.173], ["Ga", 0.3333, 0.5, 0.173], ["Ga", 0.5, 0.8333, 0.173], ["Ga", 0.5, 0.3333, 0.173], ["Ga", 0.6667, 0.6667, 0.173], ["Ga", 0.8333, 1.0, 0.173], ["Ga", 0.6667, 0.1667, 0.173], ["Ga", 0.8333, 0.5, 0.173], ["Ga", 0.0, 0.8333, 0.173], ["Ga", 1.0, 0.3333, 0.173], ["N", 0.0, 0.5, 0.1872], ["N", 0.1667, 0.8333, 0.1872], ["N", 0.0, 0.0, 0.1872], ["N", 0.1667, 0.3333, 0.1872], ["N", 0.3333, 0.6667, 0.1872], ["N", 0.3333, 0.1667, 0.1872], ["N", 0.5, 0.5, 0.1872], ["N", 0.6667, 0.8333, 0.1872], ["N", 0.5, 0.0, 0.1872], ["N", 0.6667, 0.3333, 0.1872], ["N", 0.8333, 0.6667, 0.1872], ["N", 0.8333, 0.1667, 0.1872], ["Ga", 0.0, 0.5, 0.2307], ["Ga", 0.1667, 0.8333, 0.2307], ["Ga", 0.0, 0.0, 0.2307], ["Ga", 0.1667, 0.3333, 0.2307], ["Ga", 0.3333, 0.6667, 0.2307], ["Ga", 0.3333, 0.1667, 0.2307], ["Ga", 0.5, 0.5, 0.2307], ["Ga", 0.6667, 0.8333, 0.2307], ["Ga", 0.5, 0.0, 0.2307], ["Ga", 0.6667, 0.3333, 0.2307], ["Ga", 0.8333, 0.6667, 0.2307], ["Ga", 0.8333, 0.1667, 0.2307], ["N", 0.1667, 0.6667, 0.2449], ["N", 0.3333, 1.0, 0.2449], ["N", 0.1667, 0.1667, 0.2449], ["N", 0.3333, 0.5, 0.2449], ["N", 0.5, 0.8333, 0.2449], ["N", 0.5, 0.3333, 0.2449], ["N", 0.6667, 0.6667, 0.2449], ["N", 0.8333, 1.0, 0.2449], ["N", 0.6667, 0.1667, 0.2449], ["N", 0.8333, 0.5, 0.2449], ["N", 0.0, 0.8333, 0.2449], ["N", 1.0, 0.3333, 0.2449], ["H", 0.3333, 1.0, 0.2675], ["H", 0.1667, 0.1667, 0.2675], ["H", 0.3333, 0.5, 0.2675], ["H", 0.5, 0.8333, 0.2675], ["H", 0.6667, 0.6667, 0.2675], ["H", 0.6667, 0.1667, 0.2675], ["H", 0.8333, 0.5, 0.2675], ["H", 0.0, 0.8333, 0.2675], ["H", 1.0, 0.3333, 0.2675], ["O", 0.5729, 0.3477, 0.9081], ["O", 0.0309, 0.4655, 0.8784], ["Be", 0.0727, 0.1882, 0.8964], ["Be", 0.8002, 0.3483, 0.7279], ["Be", 0.4768, 0.443, 0.6929], ["O", 0.1473, 0.0945, 0.7065], ["O", 0.3334, 0.239, 0.76], ["Be", 0.0245, 0.0248, 0.6866], ["O", 0.6864, 0.8265, 0.9588], ["Be", 0.3894, 0.2668, 0.7934], ["O", 0.4021, 0.6947, 0.8103], ["O", 0.905, 0.4322, 0.8183], ["O", 0.677, 0.9039, 0.6654], ["Be", 0.6878, 0.9264, 0.8729], ["O", 0.0492, 0.0424, 0.8429], ["Ta", 0.8314, 0.0087, 0.9382], ["O", 0.1259, 0.5833, 0.7294], ["O", 0.6785, 0.1831, 0.9081], ["Be", 0.2417, 0.3262, 0.7616], ["O", 0.6825, 0.1536, 0.8075], ["Be", 0.2581, 0.0962, 0.8916], ["O", 0.3303, 0.6232, 0.9605], ["Be", 0.4731, 0.8792, 0.7373], ["O", 0.8507, 0.1732, 0.6595], ["Be", 0.3359, 0.6806, 0.9291], ["Be", 0.3081, 0.7331, 0.7808], ["O", 0.926, 0.1857, 0.8208], ["O", 0.2733, 0.5289, 0.9125], ["O", 0.559, 0.5284, 0.9595], ["O", 0.3645, 0.0541, 0.9102], ["O", 0.1807, 0.837, 0.6597], ["O", 0.4974, 0.0283, 0.759], ["Ta", 0.7226, 0.3477, 0.806], ["O", 0.6354, 0.9451, 0.7272], ["O", 0.8393, 0.6539, 0.961], ["O", 0.9771, 0.6707, 0.7614], ["O", 0.8096, 0.385, 0.7634], ["Be", 0.9567, 0.3181, 0.6758], ["O", 0.5931, 0.8011, 0.8528], ["Be", 0.5995, 0.3499, 0.6958], ["Be", 0.8462, 0.4787, 0.6734], ["Ta", 0.5353, 0.1996, 0.8791], ["O", 0.5056, 0.0694, 0.9595], ["Be", 0.8424, 0.5376, 0.7685], ["O", 0.3522, 0.8151, 0.7109], ["Ta", 0.2047, 0.4884, 0.8719], ["Be", 0.435, 0.6813, 0.8464], ["Ta", 0.0999, 0.2099, 0.8251], ["O", 0.9803, 0.0278, 0.9604], ["Be", 0.5666, 0.7829, 0.8052], ["O", 0.207, 0.3298, 0.9579], ["O", 0.9957, 0.9262, 0.6619], ["Ta", 0.3158, 0.8608, 0.8857], ["Be", 0.9732, 0.7823, 0.7361], ["Be", 0.2875, 0.6483, 0.7243], ["O", 0.656, 0.709, 0.8097], ["O", 0.9511, 0.8207, 0.9136], ["O", 0.6815, 0.6462, 0.9143], ["O", 0.1411, 0.2919, 0.7333], ["O", 0.6293, 0.2759, 0.7227], ["Be", 0.3786, 0.073, 0.9446], ["O", 0.324, 0.5329, 0.7091], ["O", 0.6831, 0.3683, 0.6655], ["Ta", 0.4616, 0.1767, 0.7446], ["O", 0.1701, 0.1463, 0.9114], ["O", 0.8645, 0.508, 0.7088], ["Be", 0.6567, 0.1802, 0.9444], ["O", 0.8235, 0.7823, 0.8604], ["O", 0.3214, 0.293, 0.8206], ["Be", 0.0588, 0.4871, 0.8119], ["O", 0.1214, 0.34, 0.6715], ["Ta", 0.0427, 0.087, 0.7451], ["Be", 0.1872, 0.3807, 0.7049], ["Be", 0.6349, 0.6774, 0.9444], ["O", 0.9936, 0.669, 0.8583], ["Be", 0.657, 0.6146, 0.786], ["Be", 0.3176, 0.9786, 0.6657], ["Be", 0.9885, 0.579, 0.885], ["O", 0.1666, 0.8656, 0.9602], ["O", 0.3935, 0.5144, 0.8567], ["O", 0.159, 0.5935, 0.7885], ["Be", 0.4345, 0.5984, 0.7578], ["O", 0.5855, 0.6209, 0.756], ["O", 0.0762, 0.78, 0.7098], ["Be", 0.0371, 0.8041, 0.6747], ["Ta", 0.0213, 0.7241, 0.9372], ["Be", 0.5891, 0.0348, 0.786], ["Be", 0.3743, 0.3582, 0.8521], ["Be", 0.8066, 0.7801, 0.8973], ["Be", 0.2659, 0.476, 0.9449], ["O", 0.4387, 0.4894, 0.6639], ["Be", 0.778, 0.1301, 0.8306], ["O", 0.8804, 0.6524, 0.6655], ["O", 0.4303, 0.293, 0.7038], ["O", 0.9638, 0.4542, 0.6618], ["O", 0.2297, 0.8166, 0.7629], ["O", 0.0279, 0.574, 0.9597], ["Be", 0.6718, 0.6336, 0.7291], ["O", 0.0602, 0.9271, 0.7551], ["Ta", 0.7607, 0.0507, 0.694], ["O", 0.1155, 0.1916, 0.7825], ["O", 0.3184, 0.1158, 0.6623], ["O", 0.3177, 0.1598, 0.9595], ["O", 0.3586, 0.6863, 0.6614], ["Be", 0.3681, 0.5692, 0.6766], ["O", 0.695, 0.3397, 0.9589], ["O", 0.642, 0.3119, 0.8471], ["Be", 0.2761, 0.5368, 0.8007], ["O", 0.1608, 0.4393, 0.8257], ["O", 0.3793, 0.2288, 0.8705], ["Be", 0.39, 0.822, 0.6775], ["O", 0.6323, 0.524, 0.7029], ["O", 0.1358, 0.7142, 0.9056], ["O", 0.5222, 0.2514, 0.7872], ["O", 0.0737, 0.8445, 0.8102], ["Ta", 0.7, 0.4899, 0.9316], ["O", 0.8655, 0.5417, 0.9105], ["O", 0.4626, 0.0101, 0.8632], ["O", 0.7525, 0.9013, 0.9025], ["O", 0.1426, 0.2876, 0.8693], ["Be", 0.2197, 0.2015, 0.9432], ["O", 0.3977, 0.7198, 0.7534], ["Be", 0.099, 0.8326, 0.7771], ["Be", 0.7103, 0.9457, 0.758], ["O", 0.729, 0.5261, 0.7912], ["O", 0.3063, 0.6981, 0.8632], ["Be", 0.8009, 0.6159, 0.6985], ["O", 0.4531, 0.9679, 0.6624], ["O", 0.1892, 0.9409, 0.8723], ["O", 0.6223, 0.9158, 0.7863], ["O", 0.865, 0.0156, 0.7594], ["Ta", 0.0201, 0.8411, 0.8485], ["Be", 0.0248, 0.6152, 0.7136], ["Be", 0.2425, 0.8645, 0.7257], ["O", 0.7468, 0.0806, 0.8632], ["O", 0.3218, 0.4732, 0.7751], ["O", 0.9274, 0.1648, 0.9091], ["O", 0.3309, 0.0339, 0.7186], ["Be", 0.6947, 0.749, 0.8419], ["O", 0.7705, 0.1201, 0.9593], ["O", 0.8466, 0.2499, 0.7085], ["Be", 0.1087, 0.6432, 0.7602], ["Be", 0.299, 0.1445, 0.6958], ["Be", 0.7977, 0.1683, 0.8921], ["O", 0.408, 0.827, 0.9162], ["O", 0.826, 0.7292, 0.7229], ["O", 0.9107, 0.0327, 0.7051]]}, "definitions": "The barrier for holes is the channel's valence edge less the insulator's, and that for electrons is the insulator's conduction edge less the channel's. By our own rule, the glass's valence edge passes over one filled level for every 20 anions, which in oxides usually puts it 0.2 to 0.7 eV under the highest, and with nitrogen can put it further. Its conduction edge passes over up to as many empty levels that are spread over fewer than ten atoms.", "run_times": ["r²SCAN and HSE06 on the channel's crystal (4 atoms): 11 s on 16 vCPUs (Intel Xeon).", "melt, quench and vibrations of the glass with PET-MAD, 6 runs (138 atoms): 2,430 to 3,084 s each on 4 vCPUs (AMD EPYC).", "r²SCAN relaxation of the glass in the DFT code, 6 runs (138 atoms): 204 to 614 s each on 16 vCPUs (Intel Xeon).", "levels of the glass in the DFT code, once with HSE06 and twice with dielectric-dependent PBE0, 6 runs (138 atoms): 223 to 727 s each on 16 vCPUs (AMD EPYC, Intel Xeon).", "melt and quench of the insulator on the channel with PET-MAD, 10 runs (315 atoms): 1,153 to 2,003 s each on 16 vCPUs (AMD EPYC, Intel Xeon).", "r²SCAN relaxation of the stack in the DFT code, 10 runs (405 atoms): 455 to 844 s each on 16 vCPUs (Intel Xeon)."]}